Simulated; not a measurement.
{"formula": "Hf3Mn2Cu", "space_group": "P4/mmm", "property": "Bader charges", "method": {"name": "r²SCAN, with Bader's analysis of the density", "program": "our DFT code", "known_error": "In our tests on over 100 crystals, our DFT code's and VASP's mean charges of an element differed by 0.01 e in the median, and by about 0.3 e at most, in perchlorates, where our DFT code's match a calculation with all the electrons."}, "notes": ["Sites are numbered by element in the order of the structure's list, and are given only where an element's atoms differ by 0.05 e or more.", "A Bader charge is not an oxidation state: in a salt it's usually smaller, and in an alloy it also counts how the atoms share the space.", "Our own script averages the atoms' charges, and gives any maximum of the density on a bond between two like atoms of a non-metal or metalloid to those atoms.", "Electrons between the atoms, as in an electride, count as an atom's unless the density has a maximum there.", "The values leave out spin–orbit coupling.", "The remaining notes are on the crystal's structure and ground state.", "r²SCAN can give a metal moments that are too large, or that the real one lacks, and can choose the wrong order.", "r²SCAN's large moments on Mn made several metals' volumes over 5% too large in our tests."], "values": {"mean_charges_e": {"Hf": 1.01, "Mn": -0.87, "Cu": -1.27}, "charges_of_unlike_sites_e": {"Hf1": 0.89, "Hf2": 1.07}, "mean_basin_volumes_Å3": {"Hf": 16.6, "Mn": 18.7, "Cu": 18.3}}, "structure": {"cell": {"a": 3.193, "c": 10.336}, "sites": [["Hf", "1a", 0, 0, 0], ["Hf", "2g", 0, 0, 0.3395], ["Mn", "2h", 0.5, 0.5, 0.1729], ["Cu", "1d", 0.5, 0.5, 0.5]], "relaxed_in": "r²SCAN", "starting_structure": "a calculated one from the Alexandria database"}, "ground_state": {"method": "r²SCAN", "program": "our DFT code", "energy_above_hull_meV_per_atom": 111, "magnetic_order": "ferromagnetic"}, "run_times": {"this_property": ["Our DFT code, r²SCAN single point with Bader charges (6 atoms, 864 k-points, spin-polarised): 81 s on 4 vCPUs (AMD EPYC)."]}}